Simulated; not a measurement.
{"formula": "KRaBiTeO6", "space_group": "P4/nmm", "property": "electric field gradients and quadrupole couplings", "method": {"name": "r²SCAN", "program": "dft", "known_error": "In our tests on 74 crystals, 83 quadrupole couplings of various elements lay typically 10% from the measured ones, and within 25% four times in five, though small ones can be far off."}, "notes": ["The gradients are for atoms at rest. Vzz is the tensor's principal value of largest size. A coupling is the size of eQVzz/h, for the isotope's tabulated quadrupole moment Q (Stone, IAEA, INDC(NDS)-0833, 2021, and for Bi arXiv:2503.19488). A site's number counts its element's sites in the structure's order. The gradients are calculated with harder PAW data than usual, which can change the gradients at elements other than Bi by about a tenth.", "Spin–orbit coupling is left out, which can move the gradients at and beside Bi and Te. In our tests it moved some heavy elements' by next to nothing, and Bi's in Bi₂Se₃ by over half.", "The remaining notes are on the crystal's structure and ground state.", "Nearly all the compounds of Ra from which the hull is built are copies of like elements' compounds, so a missing competing phase is likelier than usual.", "With spin–orbit coupling a gap in r²SCAN is usually too narrow, so it needn't be nearer the real one than the gap without."], "values": {"sites": {"K": {"Vzz_1e21_V_per_m2": 0.107, "asymmetry": 0.0, "isotope": "39K", "quadrupole_coupling_size_MHz": 0.156, "highest_NQR_line_MHz": 0.078}, "Ra": {"Vzz_1e21_V_per_m2": -2.37, "asymmetry": 0.0}, "Bi": {"Vzz_1e21_V_per_m2": -4.44, "asymmetry": 0.0, "Vzz_axis": "along c (towards a neighbouring O)", "isotope": "209Bi", "quadrupole_coupling_size_MHz": 45.3, "highest_NQR_line_MHz": 7.55}, "Te": {"Vzz_1e21_V_per_m2": 0.4, "asymmetry": 0.0}, "O1": {"Vzz_1e21_V_per_m2": 12.3, "asymmetry": 0.0, "isotope": "17O", "quadrupole_coupling_size_MHz": 7.61, "highest_NQR_line_MHz": 2.28}, "O2": {"Vzz_1e21_V_per_m2": 13.7, "asymmetry": 0.0, "isotope": "17O", "quadrupole_coupling_size_MHz": 8.5, "highest_NQR_line_MHz": 2.55}, "O3": {"Vzz_1e21_V_per_m2": 13.0, "asymmetry": 0.03, "isotope": "17O", "quadrupole_coupling_size_MHz": 8.03, "highest_NQR_line_MHz": 2.41}}}, "structure": {"origin_choice": 2, "cell": {"a": 6.015, "c": 8.588}, "sites": [["K", "2a", 0.75, 0.25, 0], ["Ra", "2b", 0.75, 0.25, 0.5], ["Bi", "2c", 0.25, 0.25, 0.2295], ["Te", "2c", 0.25, 0.25, 0.7509], ["O", "2c", 0.25, 0.25, 0.5234], ["O", "2c", 0.25, 0.25, 0.9756], ["O", "8j", 0.0216, 0.0216, 0.7462]], "relaxed_in": "r²SCAN", "starting_structure": "a guess, made by putting other elements into another crystal's structure, with its cell estimated from like compounds, by learned potentials and a fit to DFT's volumes"}, "ground_state": {"method": "r²SCAN", "program": "dft", "energy_above_hull_meV_per_atom": 0, "magnetic_order": "none"}, "notes_on_the_results": {"notes": ["By Löwdin's projections, Bi's p orbital along the axis of Vzz holds 0.50 electrons, and the two across it 0.51 each on average. These counts move charge from anions to cations, so they compare only between sites with like neighbours, and to about 0.03 electron. In our tests an imbalance of under 0.2 electron followed the gradient poorly.", "The remaining notes are on the crystal's structure and ground state.", "The crystal's relaxation began in space group P2_1/m with 20 atoms in the primitive cell, and ended within 0.03 Å of the higher symmetry of space group P4/nmm.", "Without spin–orbit coupling, a wide gap in r²SCAN of an oxide of Bi is typically within about 10% of the measured edge of absorption."]}, "run_times": {"this_property": ["r²SCAN single point with electric field gradients (20 atoms, 108 k-points, 800 eV cutoff): 37 s on 16 vCPUs (Intel Xeon).", "r²SCAN single point (20 atoms, 108 k-points): 26 s on 16 vCPUs (Intel Xeon).", "Together these used 17 vCPU-minutes."]}}